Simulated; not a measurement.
{"formula": "K2AlF5·H2O", "space_group": "Cmcm", "property": "point defect", "of": {"defect": "F vacancy", "site": ["F", "8e", 0.1967, 0, 0]}, "method": {"name": "DD-RSH-CAM supercell at one k-point, with the atoms held where r²SCAN left them after a search in PBEsol, and corrected for its size", "program": "VASP 6.6.1, with our DFT code for the band gap and the permittivities, and pydefect 0.10.1 for the correction", "known_error": "Seven anion vacancies' levels were 0.2 eV from measured ones on average."}, "notes": ["In our tests on nine oxides of Zn, Cd or main-group metals, DD-RSH-CAM's gap was always wider than the measured one, by 0.7 eV on average. So this gap may be too wide, and levels may lie nearer one edge or both than is given.", "The remaining notes are on the crystal's structure and ground state.", "The gap in r²SCAN is typically 20 to 30% too narrow, by our tests."], "caution": "Some of these results are doubtful; see the notes after them.", "structure": {"cell": {"a": 9.045, "b": 7.992, "c": 7.489}, "sites": [["K", "8g", 0.2161, 0.2809, 0.25], ["Al", "4a", 0, 0, 0], ["O", "4c", 0, 0.5315, 0.25], ["H", "8f", 0, 0.3938, 0.6474], ["F", "4c", 0, 0.0016, 0.25], ["F", "8e", 0.1967, 0, 0], ["F", "8f", 0, 0.2238, 0.5]], "relaxed_in": "r²SCAN", "starting_structure": "a measured one from the Crystallography Open Database"}, "values": {"host_band_gap_eV": 12.53, "stable_charges": [1, 0, -1], "transition_levels": [{"charges": "+1/0", "above_valence_band_eV": 9.47, "below_conduction_band_eV": 3.06}, {"charges": "0/-1", "above_valence_band_eV": 10.38, "below_conduction_band_eV": 2.15}]}, "ground_state": {"method": "r²SCAN", "program": "our DFT code", "energy_above_hull_meV_per_atom": 0, "magnetic_order": "none"}, "notes_on_the_results": {"notes": ["Charges from +1 to −1 were calculated, in a supercell of 88 atoms whose images lie 11.0 Å apart. There, at one mean-value k-point, away from Γ, VASP relaxed seven defect structures with PBEsol, and then, with r²SCAN, the best at each charge that the defect held. A relaxation stops, often at its first step in the second functional, once it is predicted to gain under 4 meV more in the first or 8 meV in the second, and that gain is counted. One that runs out of steps may have up to 50 meV left. The size correction (after Kumagai and Oba) uses a static permittivity of 5.5 to 6.1 by axis. Of three sites it is on the one that is lowest at a charge of +1, by 0.11 and 0.62 eV in PBEsol. Its other charges were started only there, and on another site its levels may differ.", "VASP then ran DD-RSH-CAM on three of the defect's structures and on the perfect cell, with the atoms held. Those are the states that were stable in r²SCAN or might become so, and the hybrid hasn't tested any other charge. The valence-band top is the perfect cell's highest level, moved by r²SCAN's step from its k-point to the true top, and the gap of 12.5 eV is DD-RSH-CAM's by our DFT code. DD-RSH-CAM's share of exact exchange falls from 100% at short range to 51% at long range, which is the inverse of the crystal's electronic permittivity, and is half way between at 0.3 Å.", "As the Fermi level rises through the gap, the defect's charge goes from +1 to 0, then −1. (+1/0) lies 9.47 eV above the valence-band top and 3.06 eV below the conduction-band bottom. (0/−1) lies 10.38 eV above the valence-band top and 2.15 eV below the conduction-band bottom.", "Counting from the valence-band top, the study from r²SCAN's energies, in HSE06's gap of 8.4 eV, has (+1/0) at 6.36 eV; (0/−1) at 7.46 eV. That puts (+1/0) 1.99 eV and (0/−1) 0.89 eV below HSE06's conduction-band bottom.", "At a charge of +1, its nearest Al (at first 1.78 Å away) moves about 0.1 Å outwards. At a charge of 0, with one unpaired electron and 40% of the atoms' spin on one Al, its nearest Al (at first 1.78 Å away) moves about 0.05 Å inwards. At a charge of −1, its nearest Al (at first 1.78 Å away) moves about 0.2 Å inwards."]}, "run_times": {"this_property": ["Our DFT code, r²SCAN DFPT permittivity and Born charges with their ground state (22 atoms, 36 k-points, further k-points of its own for the field's response): 14 s on 16 vCPUs (AMD EPYC).", "Our DFT code, RPA@r²SCAN dielectric matrix at one q-point with its ground state (22 atoms, 2 k-points, 1,129 empty bands, 150 eV screening cutoff): 28 s on 16 vCPUs (Intel Xeon).", "Our DFT code, DD-RSH-CAM single point (22 atoms, 3×3×3 k-mesh): 53 s on 16 vCPUs (Intel Xeon).", "Our DFT code, r²SCAN single point (22 atoms, 36 k-points): 26 s on 4 vCPUs (Intel Xeon).", "Our DFT code, HSE06 single point (22 atoms, 3×3×3 k-mesh): 17 s on 16 vCPUs (AMD EPYC).", "Our DFT code, r²SCAN single point with band energies (22 atoms, 64 k-points, bands at 4 k-points): 22 s on 4 vCPUs (Intel Xeon).", "Our DFT code, r²SCAN DFPT Γ-point phonons, permittivity and Born charges with their ground state (22 atoms, 36 k-points, further k-points of its own for the field's response): 30 s on 16 vCPUs (AMD EPYC).", "pydefect, finite-size charge corrections, 8 runs: 2 to 3 s each on 4 vCPUs, summing to 20 s.", "Its runs, timed or not, include those on the perfect crystal, and the semilocal search for the defect's structures."]}}